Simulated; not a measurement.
{"formula": "Mo2Mn3Fe", "space_group": "P6_3/mmc", "property": "relaxed structure and formation energy", "method": {"name": "r²SCAN", "program": "dft", "known_error": "On magnetic metals in our tests, it missed measured formation enthalpies by 0.08 eV per atom and volumes by 2% on average. Its competing phases and elements may have used any of our builds. Put on one zero, their energies agreed within 0.13 meV per atom in nine of ten, but about one magnetic run in fifty ended in another state."}, "notes": ["A learned potential took the relaxation's first steps, and DFT finished it. No distortion of lower symmetry was looked for, except any that an order of spins or orbitals brings, so the crystal may be unstable against one.", "The hull is built from a list of measured and predicted phases of these elements, in the same method. Most of those were relaxed by a learned potential and then loosely by DFT, which in a few left the potential's cell as it was.", "In our tests the cohesive energies of 22 transition metals missed by 0.4 eV per atom on average, and a compound carries its elements' errors in proportion.", "The states at the Fermi level are averaged over about 0.1 eV.", "The formation energy is relative to bcc Mo, antiferromagnetic δ-Mn (lower in r²SCAN than its usual form) and ferromagnetic bcc Fe.", "Our list of phases has no other structure of this formula, so none was compared.", "r²SCAN puts the magnetic metals Cr, Fe and Co too low in energy beside many of their compounds, so one that has been made can seem unstable, most of all where that element is among its competing phases. In our tests, the formation energies of CoSb, Co₂P, Zr₂Co, HfCo₂, FeGe, FeSi and Cr₃Si lay about 0.1 to 0.2 eV per atom above measured ones, but those of Pt's alloys with Cr or Fe (CrPt₃, FePt, FePt₃ and Fe₃Pt) lay about as far below.", "r²SCAN can give a metal moments that are too large, or that the real one lacks, and can choose the wrong order."], "caution": "Some of these results are doubtful; see the notes after them.", "values": {"formation_energy_eV_per_atom": 0.144, "energy_above_hull_meV_per_atom": 144, "cohesive_energy_eV_per_atom": 4.12, "band_gap_eV": 0.0, "states_at_fermi_level_per_eV_per_atom": 0.75, "unenhanced_sommerfeld_coefficient_mJ_per_K2_per_mol_of_atoms": 1.77, "density_g_per_cm3": 8.86, "volume_Å3_per_atom": 12.89, "magnetic_order": "ferrimagnetic", "kind_of_order_is_decided_in_this_method": true, "net_moment_μB_per_formula_unit": 0.7, "dimensions_of_bonding": 3, "is_polar": false, "nearest_neighbours_Å": {"Mn–Mn": 2.34, "Mn–Fe": 2.41, "Mo–Mn": 2.79}, "neighbours": {"Mo": "9 Mn (6 at 2.79 and 3 at 2.81 Å), 3 Fe at 2.80 Å and 4 Mo (1 at 2.89 and 3 at 2.94 Å)", "Mn": "4 Mn (2 at 2.34 and 2 at 2.44 Å), 2 Fe at 2.41 Å and 6 Mo (4 at 2.79 and 2 at 2.81 Å) [icosahedron]", "Fe": "6 Mn at 2.41 Å and 6 Mo at 2.80 Å [icosahedron]"}, "shortest_distances_of_other_pairs_Å": {"Fe–Fe": 3.91}, "lowest_mixture_of_other_formulas": [{"formula": "Mn", "share_of_atoms": 0.5}, {"formula": "Mo", "share_of_atoms": 0.333}, {"formula": "Fe", "share_of_atoms": 0.167}], "energy_above_that_mixture_meV_per_atom": 144}, "structure": {"cell": {"a": 4.777, "c": 7.826}, "sites": [["Mo", "4f", "1/3", "2/3", 0.0652], ["Mn", "6h", 0.8296, 0.6592, 0.25], ["Fe", "2a", 0, 0, 0]], "relaxed_in": "r²SCAN", "before_relaxation": {"source": "a calculated one from the Open Quantum Materials Database", "space_group": "P6_3/mmc", "cell": {"a": 4.649, "c": 7.783}, "sites": [["Mo", "4f", "1/3", "2/3", 0.0665], ["Mn", "6h", 0.8268, 0.6536, 0.25], ["Fe", "2a", 0, 0, 0]]}}, "notes_on_the_results": {"notes": ["The relaxed crystal is itself among the listed phases, one from OQMD.", "A non-collinear magnetic order, of which none was calculated, is likely to be lower.", "In its magnetic order, a distortion strains the crystal by up to 1.3% and shifts atoms by up to 0.02 Å, which is averaged out in the structure that is given."]}, "run_times": {"relaxation_and_ground_state": ["The learned potential PET-OMat, first guess at the structure, which DFT may not use (12 atoms): 14 s on 4 vCPUs (AMD EPYC).", "r²SCAN single point, 2 runs (12 atoms, spin-polarised): 46 s (320 k-points, light settings) and 2.5 min (75 k-points) on 4 vCPUs (AMD EPYC).", "r²SCAN relaxation, 8 runs (spin-polarised): from 10 s (12 atoms, 320 k-points, 2 steps) to 82 s (12 atoms, 320 k-points, 8 steps) on 16 vCPUs (AMD EPYC), summing to 5.6 min.", "r²SCAN single point, 10 runs (12 atoms, light settings): from 11 s (405 k-points) to 37 s (320 k-points, spin-polarised) on 4 vCPUs (AMD EPYC), summing to 3.8 min.", "r²SCAN single point, 35 runs (spin-polarised): from 12 s to 70 s (both of those: 12 atoms, 405 k-points, light settings) on 16 vCPUs, summing to 19 min.", "r²SCAN single point with band energies (12 atoms, 576 k-points, bands at 244 k-points, spin-polarised): 43 s on 16 vCPUs (AMD EPYC).", "Together these used 7.2 vCPU-hours."]}}